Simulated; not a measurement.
{"material": "amorphous SiO₂/largely crystalline HfO₂ with an oxide layer of Zr, at 10.9×10¹⁴ cations/cm²", "family": "thinner and thicker dipole layers between amorphous silica and largely crystalline hafnia", "design": {"dopant": "Zr", "codopant": null, "share": 50, "cations": 12}, "added_cations_1e14_per_cm2": {"Zr": 10.88}, "method": "Learned potentials made this structure. NEP89 quenched the two films, and PET-MAD relaxed them, and then, with every mass set to 25 u, melted the middle of the stack at 5000 K, held it at 3200 K for 4.5 ps, cooled it to 1400 K in 9 ps and then to 100 K, and relaxed it. r²SCAN at 500 eV (PAW, Γ point, dipole correction) then relaxed it for up to 12 steps, towards 0.12 eV/Å. Atoms tagged 0 stayed where the potentials put them, and those tagged 2 moved as one body. The undoped stacks' and crystalline oxides' values were calculated beforehand in the DFT code, with the same PAW files. A threshold shift is the vacuum step of a blank, which is the same stack with a layer of HfO₂, less this stack's. The blank's layer has as many cations as this one. What HSE06 adds to the blank is taken from a blank with eight. No cell was tested for whether bonds still join the silica to the hafnia.", "check_against_measurements": "At this dose the method failed its check. With La, Al and Y, mean shifts from the blank were 0.37 V off, where predicting no shift gives 0.29, though the three came out in the measured order. From the stack with no layer, which wasn't the check's zero, they were 0.20 V off. The measured values were interpolated or scaled from other doses, and the other elements and quantities are unchecked at this one. No measured shift was compared for Zr.", "limits": "There is no silicon channel, gate metal or fixed charge, and the layer was put at the interface by hand. The potentials have no explicit long-range electrostatics. PET-MAD's energies favour large dipoles more than r²SCAN's do, so it probably exaggerates differences between layers. The slab's free faces can set its gap. The melt's height is fixed by an assumed volume for each oxide, which the added thickness mostly repeats.", "note": "This is one small glass. Its step scatters from glass to glass by 0.6 to 1.2 V, depending on the layer, so only the mean of many is a prediction. A state's shares are as the DFT code divides it among the atoms, and another division would give other shares.", "zero_of_the_shifts": "The blank only adds HfO₂ to HfO₂, which should shift nothing, yet its vacuum step lies 0.41 ± 0.05 V from that of the stack with no layer, for an unknown cause. So the zero of these shifts is unsure by about that much, and those from the blank were mostly more negative than the measured ones. This layer's mean shift is negative from the blank and positive from the stack with no layer, so the calculation doesn't show which way it moves a threshold.", "threshold_shift_of_all_cells_V": {"mean": -0.118, "standard_error": 0.066, "cells": 128, "mean_from_the_stack_with_no_layer": 0.292}, "r2SCAN": {"vacuum_step_hafnia_less_silica_eV": -2.501, "slab_gap_eV": 3.396, "highest_filled_state_shares": {"O": 0.95, "Si": 0.03, "Hf": 0.0, "Zr": 0.02}, "lowest_empty_state_shares": {"O": 0.31, "Si": 0.0, "Hf": 0.1, "Zr": 0.59}, "threshold_shift_V": 0.554, "largest_force_left_eV_per_angstrom": 0.104, "dopants": {"Zr": {"effective_coordination_number": 5.11, "oxygen_bond_angstrom": 2.074, "share_of_its_oxygens_on_Si": 0.2, "share_of_its_oxygens_on_Hf": 0.59}}, "Si_O_Si_bridges": 44, "oxygens_on_one_Si": 8, "O_O_bonds": 0}, "structure_from_the_learned_potentials": {"cell_angstrom": [10.5, 10.5, 31.0], "elements": "O O O O O Si O Si O O O O Si O Si O Si O Si O O O O Si O Si Si Si O Si O O O Si O Si Si O Si Si O O Si O O Si O Si O O O O O O O Si Si O O O O Si O O O O O O Si O O Si O O O O Hf O Hf Hf Hf Hf O O O O O O O Hf O O O O O O Hf O Hf Hf O O O O O O Hf O O O O Hf O Hf O O O Hf O Hf O O O O Hf O O O O O Hf Hf Hf O O Hf Hf O O Hf O Hf Hf Hf Zr O O O O O Zr O Zr O Zr Zr O O O Zr Zr Zr O O Zr O Zr O O Zr O O O O O O Zr O O O", "tags": "111010001010100110011111111010010001111111010010001100111010000001000010112111222221212221211121221211112122112121212222221122122212111112112112111111111111111111111111111111111111", "positions_angstrom": [[3.218, 1.935, 10.164], [2.581, 7.897, 10.259], [0.572, 1.701, 11.818], [7.817, 4.798, 8.207], [0.588, 6.397, 12.102], [1.522, 1.25, 6.456], [5.402, 3.393, 7.95], [4.64, 0.647, 6.588], [5.406, 2.948, 11.598], [2.52, 8.545, 5.636], [4.098, 4.583, 10.01], [1.077, 5.396, 6.937], [4.244, 0.753, 9.631], [9.558, 6.74, 8.168], [8.636, 4.002, 7.051], [9.495, 1.19, 9.754], [2.888, 8.594, 11.73], [3.071, 0.876, 6.342], [10.462, 2.067, 8.81], [7.017, 9.048, 11.127], [8.937, 6.216, 15.227], [7.524, 6.864, 9.727], [4.38, 9.136, 11.9], [9.623, 5.728, 11.94], [9.112, 0.323, 12.39], [1.346, 6.991, 13.389], [5.803, 9.9, 11.832], [1.106, 8.886, 6.354], [8.568, 6.984, 12.125], [4.436, 5.568, 5.955], [0.708, 10.421, 5.894], [0.835, 3.047, 9.798], [4.964, 9.688, 5.954], [10.241, 6.297, 6.749], [1.336, 2.779, 5.851], [6.847, 3.06, 12.382], [5.764, 5.722, 12.913], [8.163, 2.578, 11.503], [4.101, 3.929, 11.51], [9.393, 1.516, 11.365], [5.946, 6.895, 11.849], [9.425, 5.197, 10.4], [2.011, 4.146, 6.483], [2.789, 7.457, 12.882], [1.316, 8.785, 7.98], [4.153, 4.334, 8.435], [2.587, 3.447, 11.929], [5.995, 3.208, 6.426], [0.04, 7.7, 5.971], [4.352, 5.691, 7.576], [1.728, 9.683, 12.076], [1.525, 6.028, 14.66], [7.597, 3.036, 6.32], [9.241, 5.176, 6.082], [3.052, 10.187, 9.496], [1.815, 2.449, 10.928], [7.304, 7.473, 11.203], [9.753, 3.099, 7.792], [6.322, 10.319, 13.292], [5.626, 4.54, 5.561], [3.855, 8.33, 7.875], [4.02, 8.399, 6.245], [4.667, 7.1, 5.509], [5.421, 1.825, 5.822], [1.115, 1.322, 8.001], [5.433, 0.524, 10.691], [2.792, 3.655, 7.836], [5.012, 0.698, 8.172], [2.661, 8.774, 8.898], [3.067, 4.83, 5.441], [4.334, 5.048, 12.646], [8.626, 5.834, 9.137], [3.531, 10.101, 16.739], [5.717, 0.312, 21.864], [2.234, 2.021, 25.558], [3.782, 4.322, 16.2], [4.037, 9.541, 21.415], [9.256, 7.793, 17.96], [7.484, 8.418, 25.13], [2.232, 5.832, 24.035], [0.483, 8.419, 25.133], [0.484, 3.168, 25.133], [7.484, 6.945, 23.742], [0.456, 7.493, 20.18], [0.483, 9.67, 23.548], [5.693, 8.254, 21.625], [0.484, 1.697, 23.743], [5.735, 7.273, 25.557], [0.484, 4.42, 23.55], [9.257, 6.343, 19.844], [9.231, 9.712, 25.504], [5.739, 5.553, 21.923], [2.36, 5.6, 21.786], [0.533, 4.916, 19.937], [9.232, 2.021, 25.556], [7.08, 0.102, 19.698], [3.984, 8.418, 25.134], [7.482, 1.696, 23.742], [7.595, 9.34, 17.974], [5.733, 5.832, 24.035], [7.458, 8.084, 16.289], [2.319, 2.959, 21.665], [5.689, 2.996, 21.57], [7.334, 5.296, 19.9], [2.233, 7.272, 25.559], [9.196, 5.523, 21.784], [5.732, 0.583, 24.032], [9.233, 7.271, 25.558], [9.26, 5.073, 18.267], [3.54, 7.972, 20.125], [3.981, 4.418, 23.552], [0.405, 8.858, 18.633], [7.483, 9.669, 23.547], [2.181, 6.336, 19.841], [3.981, 9.668, 23.549], [3.889, 2.827, 19.748], [2.231, 9.713, 25.507], [2.233, 0.583, 24.033], [0.484, 6.946, 23.744], [9.233, 0.583, 24.032], [5.733, 2.022, 25.557], [5.733, 4.464, 25.509], [1.903, 2.153, 17.87], [0.497, 2.234, 20.077], [7.483, 3.168, 25.133], [3.984, 1.696, 23.744], [0.524, 9.343, 16.652], [3.983, 6.944, 23.746], [7.481, 4.419, 23.55], [2.23, 4.463, 25.51], [7.501, 4.082, 21.539], [9.234, 5.832, 24.034], [7.379, 9.507, 21.454], [8.985, 0.215, 21.741], [6.832, 2.359, 13.81], [2.384, 1.407, 20.019], [3.988, 4.164, 21.486], [9.233, 4.461, 25.506], [2.445, 0.262, 21.737], [5.685, 1.649, 20.004], [5.734, 9.714, 25.506], [0.482, 3.807, 21.607], [0.484, 3.654, 18.138], [3.983, 3.167, 25.134], [5.856, 6.846, 20.207], [6.976, 4.668, 12.63], [7.766, 4.109, 16.064], [7.884, 7.862, 20.328], [9.63, 4.538, 13.03], [6.097, 5.29, 17.67], [4.43, 4.112, 18.02], [4.211, 0.214, 19.737], [9.495, 3.94, 14.921], [9.294, 2.002, 14.774], [2.543, 5.829, 16.324], [7.654, 0.687, 14.606], [9.392, 10.194, 18.893], [0.472, 8.236, 14.021], [0.544, 4.187, 16.254], [0.353, 10.299, 13.393], [3.844, 8.58, 17.927], [6.99, 6.15, 15.958], [4.261, 5.439, 19.795], [9.094, 9.696, 14.636], [9.542, 8.092, 15.659], [1.442, 0.753, 14.74], [9.136, 1.368, 20.042], [5.83, 2.632, 18.142], [9.202, 2.916, 21.74], [7.672, 3.766, 18.046], [5.843, 6.224, 14.431], [1.765, 10.271, 18.918], [7.551, 2.66, 19.955], [9.309, 2.47, 18.089], [7.316, 0.213, 16.628], [5.813, 8.311, 18.597], [1.801, 0.492, 16.63], [4.063, 7.116, 16.633], [2.335, 4.928, 18.262], [1.974, 7.473, 18.031]]}, "structure_after_r2SCAN": {"cell_angstrom": [10.5, 10.5, 31.0], "elements": "O O O O O Si O Si O O O O Si O Si O Si O Si O O O O Si O Si Si Si O Si O O O Si O Si Si O Si Si O O Si O O Si O Si O O O O O O O Si Si O O O O Si O O O O O O Si O O Si O O O O Hf O Hf Hf Hf Hf O O O O O O O Hf O O O O O O Hf O Hf Hf O O O O O O Hf O O O O Hf O Hf O O O Hf O Hf O O O O Hf O O O O O Hf Hf Hf O O Hf Hf O O Hf O Hf Hf Hf Zr O O O O O Zr O Zr O Zr Zr O O O Zr Zr Zr O O Zr O Zr O O Zr O O O O O O Zr O O O", "tags": "111010001010100110011111111010010001111111010010001100111010000001000010112111222221212221211121221211112122112121212222221122122212111112112112111111111111111111111111111111111111", "positions_angstrom": [[3.226, 1.92, 10.199], [2.618, 7.886, 10.253], [0.568, 1.674, 11.822], [7.817, 4.798, 8.207], [0.642, 6.308, 12.034], [1.522, 1.25, 6.456], [5.402, 3.393, 7.95], [4.64, 0.647, 6.588], [5.377, 2.886, 11.673], [2.52, 8.545, 5.636], [4.119, 4.543, 10.02], [1.077, 5.396, 6.937], [4.248, 0.744, 9.626], [9.558, 6.74, 8.168], [8.636, 4.002, 7.051], [9.51, 1.169, 9.748], [2.927, 8.578, 11.719], [3.071, 0.876, 6.342], [10.462, 2.067, 8.81], [7.058, 9.036, 11.13], [9.005, 6.072, 15.162], [7.525, 6.849, 9.744], [4.414, 9.125, 11.92], [9.656, 5.679, 11.896], [9.115, 0.278, 12.367], [1.377, 6.922, 13.323], [5.835, 9.888, 11.813], [1.106, 8.886, 6.354], [8.617, 6.947, 12.115], [4.436, 5.568, 5.955], [0.708, 10.421, 5.894], [0.836, 3.039, 9.808], [4.964, 9.688, 5.954], [10.241, 6.297, 6.749], [1.336, 2.779, 5.851], [6.852, 3.023, 12.386], [5.782, 5.686, 12.898], [8.146, 2.529, 11.485], [4.098, 3.892, 11.52], [9.389, 1.484, 11.354], [5.986, 6.908, 11.897], [9.429, 5.162, 10.368], [2.011, 4.146, 6.483], [2.819, 7.43, 12.863], [1.316, 8.785, 7.98], [4.153, 4.334, 8.435], [2.573, 3.44, 11.945], [5.995, 3.208, 6.426], [0.04, 7.7, 5.971], [4.352, 5.691, 7.576], [1.768, 9.669, 12.053], [1.512, 5.967, 14.608], [7.597, 3.036, 6.32], [9.241, 5.176, 6.082], [3.046, 10.189, 9.494], [1.813, 2.437, 10.937], [7.338, 7.461, 11.217], [9.753, 3.099, 7.792], [6.364, 10.315, 13.272], [5.626, 4.54, 5.561], [3.855, 8.33, 7.875], [4.02, 8.399, 6.245], [4.667, 7.1, 5.509], [5.421, 1.825, 5.822], [1.115, 1.322, 8.001], [5.448, 0.5, 10.672], [2.792, 3.655, 7.836], [5.012, 0.698, 8.172], [2.661, 8.774, 8.898], [3.067, 4.83, 5.441], [4.341, 5.04, 12.628], [8.626, 5.834, 9.137], [3.634, 9.84, 16.665], [5.783, 0.067, 21.791], [2.301, 1.745, 25.476], [3.792, 4.099, 16.118], [4.112, 9.295, 21.332], [9.3, 7.599, 17.881], [7.551, 8.142, 25.049], [2.299, 5.556, 23.954], [0.55, 8.144, 25.052], [0.551, 2.892, 25.051], [7.551, 6.669, 23.661], [0.52, 7.259, 20.095], [0.55, 9.394, 23.467], [5.756, 8.015, 21.531], [0.551, 1.421, 23.662], [5.802, 6.998, 25.475], [0.551, 4.144, 23.469], [9.324, 6.116, 19.77], [9.298, 9.436, 25.423], [5.812, 5.305, 21.846], [2.411, 5.336, 21.707], [0.584, 4.677, 19.86], [9.299, 1.745, 25.475], [7.141, -0.136, 19.624], [4.051, 8.142, 25.053], [7.549, 1.42, 23.661], [7.659, 9.156, 17.882], [5.8, 5.556, 23.953], [7.534, 7.941, 16.182], [2.4, 2.704, 21.598], [5.751, 2.748, 21.487], [7.399, 5.055, 19.819], [2.3, 6.996, 25.478], [9.256, 5.28, 21.715], [5.799, 0.307, 23.951], [9.3, 6.996, 25.477], [9.322, 4.877, 18.188], [3.598, 7.724, 20.046], [4.048, 4.142, 23.47], [0.462, 8.628, 18.539], [7.55, 9.393, 23.466], [2.232, 6.103, 19.763], [4.048, 9.392, 23.468], [3.948, 2.582, 19.664], [2.298, 9.437, 25.426], [2.3, 0.307, 23.952], [0.551, 6.67, 23.662], [9.3, 0.308, 23.95], [5.8, 1.746, 25.476], [5.8, 4.188, 25.428], [1.976, 1.93, 17.79], [0.579, 1.986, 20.016], [7.55, 2.892, 25.052], [4.05, 1.42, 23.663], [0.623, 9.116, 16.57], [4.05, 6.669, 23.665], [7.548, 4.143, 23.468], [2.297, 4.187, 25.428], [7.57, 3.837, 21.454], [9.3, 5.557, 23.953], [7.443, 9.27, 21.374], [9.04, -0.022, 21.67], [6.916, 2.347, 13.829], [2.455, 1.157, 19.947], [4.059, 3.915, 21.397], [9.3, 4.186, 25.425], [2.516, 0.003, 21.658], [5.75, 1.422, 19.905], [5.801, 9.438, 25.425], [0.564, 3.558, 21.521], [0.559, 3.434, 18.064], [4.05, 2.892, 25.053], [5.928, 6.602, 20.117], [6.983, 4.637, 12.569], [7.872, 3.958, 16.014], [7.953, 7.612, 20.284], [9.656, 4.463, 12.958], [6.156, 5.081, 17.598], [4.477, 3.899, 17.922], [4.286, -0.035, 19.661], [9.586, 3.852, 14.841], [9.404, 1.917, 14.692], [2.533, 5.597, 16.258], [7.716, 0.63, 14.568], [9.466, 9.978, 18.827], [0.468, 8.163, 13.904], [0.643, 4.073, 16.212], [0.376, 10.258, 13.35], [3.906, 8.328, 17.86], [7.066, 5.996, 15.926], [4.338, 5.197, 19.722], [9.168, 9.647, 14.633], [9.604, 7.963, 15.548], [1.535, 0.61, 14.712], [9.202, 1.15, 19.968], [5.896, 2.43, 18.066], [9.272, 2.68, 21.657], [7.732, 3.569, 17.975], [5.88, 6.116, 14.437], [1.853, 10.021, 18.824], [7.609, 2.426, 19.879], [9.385, 2.273, 18.039], [7.391, 0.076, 16.589], [5.893, 8.073, 18.516], [1.917, 0.262, 16.567], [4.102, 6.831, 16.617], [2.404, 4.682, 18.217], [2.004, 7.218, 17.952]]}, "run_times": ["melt and quench of 2 cells with the learned potential PET-MAD, 64 runs (180 atoms): 3,702 to 5,894 s each on 4 vCPUs (AMD EPYC, Intel Xeon).", "r²SCAN relaxation, 128 runs (180 atoms): 91 to 1,520 s each on 16 vCPUs (AMD EPYC, Intel Xeon).", "HSE06 single point, 4 runs (180 atoms): 464 to 622 s each on 16 vCPUs (AMD EPYC)."]}